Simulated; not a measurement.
{"formula": "TaPt3", "space_group": "P2_1/m", "property": "relaxed structure and formation energy", "method": {"name": "r²SCAN", "program": "our DFT code", "known_error": "On alloys and other crystals with few anions or none in our tests, it missed measured formation enthalpies by 0.05 eV per atom and volumes by 1.5% on average."}, "notes": ["A learned potential took the relaxation's first steps, and DFT finished it. No distortion of lower symmetry was looked for, except any that an order of spins or orbitals brings, so the crystal may be unstable against one.", "The values with spin–orbit coupling rest on a further run, with no atom moved. All the others leave it out. In our tests on six compounds, our DFT code and VASP differed by 0.01 eV per atom on average in the coupling's effect on the formation energy.", "The hull is built from a list of measured and predicted phases of these elements, in the same method. Most of those were relaxed by a learned potential and then loosely by DFT, which in a few left the potential's cell as it was.", "In our tests the cohesive energies of 22 transition metals missed by 0.4 eV per atom on average, and a compound carries its elements' errors in proportion.", "The states at the Fermi level are averaged over about 0.1 eV.", "A label such as Ta1 counts that element's sites, in the structure's order.", "The formation energy is relative to bcc Ta and fcc Pt."], "values": {"formation_energy_eV_per_atom": -0.769, "energy_above_hull_meV_per_atom": 0, "cohesive_energy_eV_per_atom": 7.02, "band_gap_eV": 0.0, "states_at_fermi_level_per_eV_per_atom": 0.32, "unenhanced_sommerfeld_coefficient_mJ_per_K2_per_mol_of_atoms": 0.76, "density_g_per_cm3": 20.4, "volume_Å3_per_atom": 15.59, "magnetic_order": "none", "formation_energy_with_spin_orbit_eV_per_atom": -0.75, "band_gap_with_spin_orbit_eV": 0.0, "states_at_fermi_level_with_spin_orbit_per_eV_per_atom": 0.31, "dimensions_of_bonding": 3, "is_polar": false, "nearest_neighbours_Å": {"Ta–Pt": 2.73, "Pt–Pt": 2.76}, "neighbours": {"Ta1": "12 Pt at 2.74 to 2.85 Å [anticuboctahedron]", "Ta2": "12 Pt at 2.73 to 2.85 Å [cuboctahedron]", "Pt1": "8 Pt (2 at 2.78, 2 at 2.80 and 4 at 2.82 Å) and 4 Ta (2 at 2.78, 1 at 2.79 and 1 at 2.85 Å) [cuboctahedron]", "Pt2": "4 Ta (1 at 2.73, 1 at 2.74 and 2 at 2.78 Å) and 8 Pt at 2.76 to 2.87 Å [anticuboctahedron]", "Pt3": "8 Pt at 2.77 to 2.86 Å and 4 Ta at 2.80 to 2.85 Å [cuboctahedron]", "Pt4": "8 Pt at 2.76 to 2.87 Å and 4 Ta (2 at 2.80 and 2 at 2.81 Å) [anticuboctahedron]"}, "shortest_distances_of_other_pairs_Å": {"Ta–Ta": 3.92}, "lowest_mixture_of_other_formulas": [{"formula": "TaPt5", "space_group": "Cmmm", "share_of_atoms": 0.5, "formation_energy_eV_per_atom": -0.566, "structure_is_from": "Alexandria"}, {"formula": "TaPt2", "space_group": "Cmcm", "share_of_atoms": 0.5, "formation_energy_eV_per_atom": -0.817, "structure_is_from": "the Materials Project"}], "energy_above_that_mixture_meV_per_atom": -78}, "measured": ["Measured at an unlisted temperature: a = 4.869 Å, b = 5.537 Å, c = 9.267 Å and β = 100.59° (Transactions of the Metallurgical Society of AIME 233, 855, 1965; COD 1523695). The relaxed volume is 1.6% larger. In the measured cell, the relaxed fractional coordinates put every atom within 0.09 Å of its measured place.", "Measured: volume 15.35 Å³/atom (diffraction)."], "structure": {"cell": {"a": 4.893, "b": 5.564, "c": 9.324, "beta": 100.59}, "sites": [["Ta", "2e", 0.1213, 0.25, 0.3777], ["Ta", "2e", 0.2873, 0.25, 0.8728], ["Pt", "2e", 0.7077, 0.25, 0.1283], ["Pt", "2e", 0.8925, 0.25, 0.6244], ["Pt", "4f", 0.2088, 0.0014, 0.1227], ["Pt", "4f", 0.38, -0.0013, 0.6257]], "relaxed_in": "r²SCAN", "before_relaxation": {"source": "a measured one from the Crystallography Open Database", "space_group": "P2_1/m", "cell": {"a": 4.869, "b": 5.537, "c": 9.267, "beta": 100.59}, "sites": [["Ta", "2e", 0.125, 0.25, 0.375], ["Ta", "2e", 0.2917, 0.25, 0.875], ["Pt", "2e", 0.7083, 0.25, 0.125], ["Pt", "2e", 0.875, 0.25, 0.625], ["Pt", "4f", 0.2083, 0, 0.125], ["Pt", "4f", 0.375, 0, 0.625]]}}, "notes_on_the_results": {"notes": ["Another structure of this formula, a measured one (COD 1523694) in space group Pmmn, lies 4 meV per atom above the crystal, which counts as a tie, and has nearly the same volume.", "The relaxed crystal is itself among the listed phases, one from the Materials Project, and the Materials Project or the COD lists a sample in its space group.", "No lower state came from starting with parallel spins."]}, "run_times": {"relaxation_and_ground_state": ["The learned potential PET-MAD, first guess at the structure, which DFT may not use (16 atoms): 11 s on 4 vCPUs (AMD EPYC).", "Our DFT code, r²SCAN single point, 2 runs (16 atoms): 37 s (140 k-points, light settings) and 54 s (36 k-points, spin-polarised) on 4 vCPUs (Intel Xeon).", "Our DFT code, r²SCAN single point, 3 runs (16 atoms): from 18 s to 45 s (both of those: 140 k-points, spin-polarised, light settings) on 16 vCPUs (AMD EPYC), summing to 98 s.", "Our DFT code, r²SCAN relaxation, 2 runs (16 atoms): 55 s (168 k-points, 6 steps) and 61 s (405 k-points, 4 steps) on 16 vCPUs (AMD EPYC).", "Our DFT code, r²SCAN single point with band energies (16 atoms, 192 k-points, bands at 261 k-points): 27 s on 16 vCPUs (AMD EPYC).", "Our DFT code, r²SCAN single point with density of states (16 atoms, 72 k-points, 576-point k-mesh for the density of states): 22 s on 16 vCPUs (AMD EPYC).", "Our DFT code, r²SCAN+SOC single point with density of states (16 atoms, 72 k-points, 576-point k-mesh for the density of states): 5.8 min on 16 vCPUs (AMD EPYC).", "Together these used 2.8 vCPU-hours."]}}